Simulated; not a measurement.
{"formula": "Pr2Rh3Ge", "space_group": "R-3m", "property": "electric field gradients and quadrupole couplings", "method": {"name": "r²SCAN", "program": "our DFT code", "known_error": "In our tests on 74 crystals, 83 quadrupole couplings of various elements lay typically 10% from the measured ones, and within 25% four times in five, though small ones can be far off."}, "notes": ["The gradients are for atoms at rest. Vzz is the tensor's principal value of largest size. A coupling is the size of eQVzz/h, for the isotope's tabulated quadrupole moment Q (Stone, IAEA, INDC(NDS)-0833, 2021).", "In our tests on five metals of lanthanides with 4f in the core, each relaxed in both codes, our DFT code's and VASP's gradients at atoms other than the lanthanide and Pt differed by up to a quarter, and small ones and their asymmetries by more.", "Any hyperfine field from the 4f moments of Pr is left out.", "The remaining notes are on the crystal's structure and ground state.", "Pr is calculated as trivalent, with its 4f electrons held in the core, so their moment and levels are left out. Its PAW file is pslibrary's, regenerated with an added f projector that was set by agreement with VASP."], "caution": "Some of these results are doubtful; see the notes after them.", "values": {"sites": {"Pr": {"Vzz_1e21_V_per_m2": null}, "Rh": {"Vzz_1e21_V_per_m2": 7.9, "asymmetry": 0.63}, "Ge": {"Vzz_1e21_V_per_m2": -3.89, "asymmetry": 0.0, "Vzz_axis": "along c", "isotope": "73Ge", "quadrupole_coupling_size_MHz": 18.4, "highest_NQR_line_MHz": 3.07}}}, "structure": {"cell": {"a": 5.687, "c": 12.066}, "sites": [["Pr", "6c", 0, 0, 0.3712], ["Rh", "9d", 0.5, 0, 0.5], ["Ge", "3a", 0, 0, 0]], "relaxed_in": "r²SCAN", "starting_structure": "a calculated one from the Materials Project"}, "ground_state": {"method": "r²SCAN", "program": "our DFT code", "energy_above_hull_meV_per_atom": 9, "magnetic_order_without_4f_moments": "none"}, "notes_on_the_results": {"notes": ["In 10²¹ V/m², Vzz comes out as +9.55 (asymmetry 0.00) at Pr. That isn't given as a value, since the 4f electrons are frozen as a round shell, which leaves out their own gradient.", "By Löwdin's projections, Ge's p orbital along the axis of Vzz holds 1.04 electrons, and the two across it 0.98 each on average. These counts move charge from anions to cations, so they compare only between sites with like neighbours, and to about 0.03 electron. In our tests an imbalance of under 0.2 electron followed the gradient poorly.", "At Rh, a coarser mesh of k-points may change the gradient by up to a quarter, or by 0.04 × 10²¹ V/m² where it is small."]}, "run_times": {"this_property": ["Our DFT code, r²SCAN single point with electric field gradients (6 atoms, 16×16×16 k-mesh): 15 s on 16 vCPUs (AMD EPYC).", "Our DFT code, r²SCAN single point with electric field gradients (6 atoms, 12×12×12 k-mesh): 27 s on 4 vCPUs (AMD EPYC).", "Our DFT code, r²SCAN single point (6 atoms, 784 k-points): 18 s on 4 vCPUs (AMD EPYC).", "Together these used 7.0 vCPU-minutes."]}}